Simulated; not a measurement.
{"formula": "LaBiO4", "space_group": "I4_1/a", "property": "band gap under pressure", "method": {"name": "r²SCAN, from cells of slightly less and more volume with the shape and atoms relaxed, at 0 K", "program": "dft", "known_error": "In our tests of r²SCAN on nine mostly stiff crystals without moments, the gap's dE/d ln V was on average 1.0 eV from the measured one and its dE/dP 7 meV per GPa, though a soft crystal's error per GPa can be many times that."}, "notes": ["The slopes leave out spin–orbit coupling, which can change them.", "The remaining notes are on the crystal's structure and ground state.", "The gap in r²SCAN is typically 20 to 30% too narrow, by our tests."], "caution": "Some of these results are doubtful; see the notes after them.", "values": {"gap_slope_with_pressure_meV_per_GPa": 6.3, "gap_slope_with_log_volume_eV": -0.7, "least_direct_gap_slope_with_log_volume_eV": -1.87, "hydrostatic_bulk_modulus_GPa": 110}, "structure": {"origin_choice": 2, "cell": {"a": 5.54, "c": 11.72}, "sites": [["La", "4a", 0, 0.25, 0.125], ["Bi", "4b", 0, 0.25, 0.625], ["O", "16f", 0.1842, 0.002, 0.7165]], "relaxed_in": "r²SCAN", "starting_structure": "a guess, made by putting other elements into another crystal's structure, and relaxing or resizing it with learned potentials"}, "ground_state": {"method": "r²SCAN", "program": "dft", "energy_above_hull_meV_per_atom": 27, "band_gap_eV": 1.63, "band_gap_with_spin_orbit_eV": 1.66, "magnetic_order": "none"}, "notes_on_the_results": {"notes": ["With 2% less and more volume (steps of 0.02 in ln V), and the shape and atoms relaxed, the pressure changes by +2.29 and −2.11 GPa, which is a bulk modulus of 110 GPa. Each 1% of volume changes a by 0.26% and c by 0.47%.", "The r²SCAN gap changes by +12 meV when squeezed and by −16 meV when stretched, so dE/d ln V is −0.70 eV and dE/dP is 6.3 meV per GPa.", "The least direct gap changes by +37 meV when squeezed and by −37 meV when stretched, so its dE/d ln V is −1.87 eV and its dE/dP is 16.9 meV per GPa.", "In this method a strain lowers the structure's energy, so it is mechanically unstable, and these results are for it with its symmetry kept.", "A slope of under 1 eV in the volume is within the method's error, so even its sign is unsure.", "The remaining notes are on the crystal's structure and ground state.", "The crystal lies 27 meV per atom above another structure of this formula, one from our own calculations in space group P2_1/c."]}, "run_times": {"this_property": ["r²SCAN relaxation in a fixed cell, 5 runs (12 atoms, 200 k-points): from 8 s (1 step) to 11 s (4 steps) on 16 vCPUs (AMD EPYC), summing to 46 s.", "r²SCAN single point with band energies, 3 runs (12 atoms, 4×4×4 k-mesh, bands at 26 k-points): 9 to 12 s each on 4 vCPUs (AMD EPYC), summing to 33 s.", "Together these used 14 vCPU-minutes."]}}